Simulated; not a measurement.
{"formula": "Ga2SnSe4", "space_group": "Cccm", "property": "surface energy and band edges", "of": {"face": "(0 0 1)", "termination": "half a plane of Sn, with Se at 0.82 Å beneath it as cut"}, "method": {"name": "r²SCAN+rVV10 on a slab, with HSE06 for the band edges that are marked so", "program": "dft", "known_error": "In our tests on ten faces, ionisation energies were on average 0.4 eV off in HSE06 and 0.8 in r²SCAN, and up to 1.1 and 1.7 too low (MgO), and seven faces' affinities 0.3 and 0.4 eV off on average, and up to 0.9 and 1.2; the surface energy is untested."}, "notes": ["The cut leaves half of one plane on each side, and a face that ends in a whole plane can have very different values.", "The cut breaks 12.0 Sn–Se (3.15 to 3.19 Å) bonds per nm², for the two new faces together.", "The slab is bare and stoichiometric. A learned potential (PET-OMat) chose its cut and starting positions, from which r²SCAN+rVV10 relaxed it, with its middle held. A reconstruction may have been missed.", "The values leave out spin–orbit coupling.", "The remaining notes are on the crystal's structure and ground state.", "The gap in r²SCAN+rVV10 is typically 20 to 30% too narrow, by our tests."], "structure": {"cell": {"a": 6.26, "b": 10.628, "c": 10.673}, "sites": [["Ga", "8l", 0.0017, 0.2622, 0], ["Sn", "4a", 0, 0, 0.25], ["Se", "8k", 0.25, 0.25, 0.1736], ["Se", "8l", 0.2325, 0.9227, 0]], "relaxed_in": "r²SCAN+rVV10", "starting_structure": "a calculated one from the Alexandria database", "slab": {"atoms": 56, "thickness_A": 21.3, "surface_cell": {"a": 6.26, "b": 10.63, "gamma": 90.0}}}, "values": {"surface_energy_J_per_m2": 0.28, "ionisation_energy_eV": 5.29, "electron_affinity_eV": 3.67, "ionisation_energy_hse06_eV": 5.45, "electron_affinity_hse06_eV": 3.43, "gap_at_face_eV": 1.62, "tensile_surface_stress_averaged_over_directions_N_per_m": -0.1, "outer_atoms_move_out_from_slab_middle_A": {"Sn": -0.58}}, "ground_state": {"method": "r²SCAN+rVV10", "program": "dft", "energy_above_hull_meV_per_atom": 38, "magnetic_order": "none"}, "run_times": {"this_property": ["The learned potential PET-OMat, first guess at the structure, which DFT may not use (14 atoms): 7 s on 4 vCPUs (Intel Xeon).", "The learned potential PET-OMat, screening and relaxations of candidate slabs, 3 runs (at most 128 atoms): from 46 s (1 face) to 5.2 min (12 faces) on 16 vCPUs (Intel Xeon), summing to 6.8 min.", "r²SCAN+rVV10 relaxation in a fixed cell, 6 runs (cell with vacuum): from 21 s (28 atoms, 6 k-points, 5 steps) to 97 s (70 atoms, 6 k-points, 7 steps) on 16 vCPUs, summing to 5.5 min.", "r²SCAN+rVV10 single point, 7 runs: from 9 s (28 atoms, 20 k-points) to 71 s (70 atoms, 8 k-points, cell with vacuum) on 16 vCPUs (AMD EPYC), summing to 4.1 min.", "r²SCAN+rVV10 single point, 5 runs: from 21 s (14 atoms, 56 k-points) to 50 s (28 atoms, 8 k-points, cell with vacuum) on 4 vCPUs (AMD EPYC), summing to 2.6 min.", "r²SCAN+rVV10 single point with band energies, 3 runs (cell with vacuum): from 75 s (56 atoms, 8 k-points, bands at 14 k-points) to 2.2 min (84 atoms, 4 k-points, bands at 12 k-points) on 16 vCPUs (AMD EPYC), summing to 5.3 min.", "r²SCAN+rVV10 single point with band energies, 2 runs (14 atoms, bands at 1 k-point): 10 s (32 k-points) and 10 s (24 k-points) on 4 vCPUs (AMD EPYC).", "HSE06 single point with band energies (14 atoms, 32 k-points, bands at 4 k-points): 30 s on 16 vCPUs (AMD EPYC).", "HSE06 single point, 3 runs (cell with vacuum): from 49 s (42 atoms, 2 k-points) to 1.8 min (56 atoms, 2 k-points) on 16 vCPUs (AMD EPYC), summing to 3.5 min.", "Together these used 7.1 vCPU-hours.", "These runs were for 3 cuts of its faces together."]}}